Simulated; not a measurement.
{"formula": "RbMnO4", "space_group": "Pnma", "property": "relaxed structure and formation energy", "method": {"name": "r²SCAN", "program": "dft", "known_error": "On oxides and halides in our tests, it missed measured formation enthalpies by 0.07 eV per atom and volumes by 1% on average. Its competing phases and elements may have used one too. Put on one zero, their energies agreed within 0.13 meV per atom in nine of ten, but about one magnetic run in fifty ended in another state."}, "notes": ["A learned potential took the relaxation's first steps, and DFT finished it. No distortion of lower symmetry was looked for, except any that an order of spins or orbitals brings, so the crystal may be unstable against one.", "The hull is built from a list of measured and predicted phases of these elements, in the same method. Most of those were relaxed by a learned potential and then loosely by DFT, which in a few left the potential's cell as it was.", "In our tests the cohesive energies of 22 transition metals missed by 0.4 eV per atom on average, and a compound carries its elements' errors in proportion.", "A label such as O1 counts that element's sites, in the structure's order.", "The formation energy is relative to bcc Rb, antiferromagnetic δ-Mn (lower in r²SCAN than its usual form) and O₂ molecules.", "The gap in r²SCAN is typically 20 to 30% too narrow, by our tests."], "values": {"formation_energy_eV_per_atom": -1.574, "energy_above_hull_meV_per_atom": 12, "cohesive_energy_eV_per_atom": 4.13, "band_gap_eV": 2.28, "gap_is_direct": false, "least_direct_gap_eV": 2.32, "density_g_per_cm3": 3.31, "volume_Å3_per_atom": 17.1, "magnetic_order": "none", "dimensions_of_bonding": 3, "is_polar": false, "nearest_neighbours_Å": {"Mn–O": 1.59, "Rb–O": 2.96}, "neighbours": {"Rb": "12 O at 2.96 to 3.35 Å", "Mn": "4 O (2 at 1.59 and 2 at 1.60 Å) [MnO₄ tetrahedron]", "O1": "1 Mn at 1.59 Å and 3 Rb (1 at 2.96 and 2 at 3.35 Å)", "O2": "1 Mn at 1.59 Å and 3 Rb (1 at 2.98 and 2 at 3.26 Å)", "O3": "1 Mn at 1.60 Å and 3 Rb (1 at 2.96, 1 at 3.00 and 1 at 3.03 Å)"}, "shortest_distances_of_other_pairs_Å": {"Rb–Mn": 3.67}, "lowest_mixture_of_other_formulas": [{"formula": "Rb3Mn2O8", "space_group": "R-3m", "share_of_atoms": 0.722, "formation_energy_eV_per_atom": -1.728, "structure_is_by_analogy": true}, {"formula": "MnO2", "space_group": "P4_2/mnm", "share_of_atoms": 0.167, "formation_energy_eV_per_atom": -2.008, "structure_is_from": "the Materials Project"}, {"formula": "O2", "space_group": "C2/m", "share_of_atoms": 0.111, "formation_energy_eV_per_atom": -0.028, "structure_is_from": "the Materials Project"}], "energy_above_that_mixture_meV_per_atom": 12}, "measured": ["Measured at an unlisted temperature: a = 9.541 Å, b = 5.739 Å and c = 7.636 Å (Hoppe et al., Zeitschrift für anorganische und allgemeine Chemie 625, 1135, 1999; COD 1521180). The relaxed volume is 1.9% smaller. In the measured cell, the relaxed fractional coordinates put the farthest atom 0.30 Å from its measured place.", "Measured: density 3.235 g/cm³ (283.55 K).", "Measured: density 3.23 g/cm³ (298 K).", "Measured: density 3.24 g/cm³.", "Measured: volume 17.42 Å³/atom (diffraction)."], "structure": {"cell": {"a": 9.574, "b": 5.62, "c": 7.626}, "sites": [["Rb", "4c", 0.1904, 0.25, 0.1513], ["Mn", "4c", 0.0467, 0.25, 0.7058], ["O", "4c", 0.1427, 0.25, 0.5354], ["O", "4c", 0.3855, 0.25, 0.8469], ["O", "8d", 0.0795, 0.0185, 0.8203]], "relaxed_in": "r²SCAN", "before_relaxation": {"source": "a measured one from the Crystallography Open Database", "space_group": "Pnma", "cell": {"a": 9.541, "b": 5.739, "c": 7.636}, "sites": [["Rb", "4c", 0.1842, 0.25, 0.157], ["Mn", "4c", 0.059, 0.25, 0.6973], ["O", "4c", 0.1736, 0.25, 0.5447], ["O", "4c", 0.4028, 0.25, 0.8804], ["O", "8d", 0.0807, 0.0232, 0.8173]]}}, "notes_on_the_results": {"notes": ["Another structure of this formula, one built by analogy with a form of RbTcO₄, in space group I4_1/a, lies 8 meV per atom above the crystal.", "No moments survive from a start with parallel spins.", "The band gap is indirect, from the zone-boundary point k = (0, 0, 0.5) to Γ. The least direct gap lies at a point near k = (0, 0, 0.17). Here k is in the reciprocal axes of the conventional cell."]}, "run_times": {"relaxation_and_ground_state": ["r²SCAN single point, 2 runs (24 atoms): 18 s (90 k-points) and 28 s (24 k-points, spin-polarised) on 4 vCPUs (AMD EPYC).", "r²SCAN relaxation (24 atoms, 24 k-points, 11 steps): 19 s on 16 vCPUs (AMD EPYC).", "r²SCAN single point with band energies (24 atoms, 24 k-points, bands at 58 k-points): 12 s on 16 vCPUs (AMD EPYC).", "r²SCAN single point with band energies (24 atoms, 24 k-points, bands at 15 k-points): 16 s on 4 vCPUs (AMD EPYC).", "Together these used 12 vCPU-minutes."]}}